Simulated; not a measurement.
{"formula": "TiAl12", "space_group": "Im-3", "property": "relaxed structure and formation energy", "method": {"name": "r²SCAN", "program": "dft", "known_error": "On alloys and other crystals with few anions or none in our tests, it missed measured formation enthalpies by 0.05 eV per atom and volumes by 1.5% on average. Its competing phases and elements may have used any of our builds. Put on one zero, their energies agreed within 0.13 meV per atom in nine of ten, but about one magnetic run in fifty ended in another state."}, "notes": ["A learned potential took the relaxation's first steps, and DFT finished it. No distortion of lower symmetry was looked for, except any that an order of spins or orbitals brings, so the crystal may be unstable against one.", "The hull is built from a list of measured and predicted phases of these elements, in the same method. Most of those were relaxed by a learned potential and then loosely by DFT, which in a few left the potential's cell as it was.", "In our tests the cohesive energies of 22 transition metals missed by 0.4 eV per atom on average, and a compound carries its elements' errors in proportion.", "The states at the Fermi level are averaged over about 0.1 eV.", "The formation energy is relative to ω-Ti (lower in r²SCAN than its usual form) and fcc Al.", "Our list of phases has no other structure of this formula, so none was compared."], "structure": {"cell": {"a": 7.599}, "sites": [["Ti", "2a", 0, 0, 0], ["Al", "24g", 0, 0.1876, 0.3077]], "relaxed_in": "r²SCAN", "before_relaxation": {"source": "a calculated one, made by putting other elements into a structure from the Materials Project or the Crystallography Open Database and relaxing it with the learned potential PET-OMat", "space_group": "Im-3", "cell": {"a": 7.64}, "sites": [["Ti", "2a", 0, 0, 0], ["Al", "24g", 0, 0.1864, 0.3066]]}}, "values": {"formation_energy_eV_per_atom": -0.056, "energy_above_hull_meV_per_atom": 80, "cohesive_energy_eV_per_atom": 3.73, "band_gap_eV": 0.0, "states_at_fermi_level_per_eV_per_atom": 0.66, "unenhanced_sommerfeld_coefficient_mJ_per_K2_per_mol_of_atoms": 1.57, "density_g_per_cm3": 2.81, "volume_Å3_per_atom": 16.87, "magnetic_order": "none", "dimensions_of_bonding": 3, "is_polar": false, "nearest_neighbours_Å": {"Ti–Al": 2.74}, "neighbours": {"Ti": "12 Al at 2.74 Å [icosahedron]", "Al": "1 Ti at 2.74 Å and 10 Al at 2.79 to 2.92 Å"}, "lowest_mixture_of_other_formulas": [{"formula": "Al", "share_of_atoms": 0.692}, {"formula": "TiAl3", "space_group": "I4/mmm", "share_of_atoms": 0.308, "formation_energy_eV_per_atom": -0.44}], "energy_above_that_mixture_meV_per_atom": 80}, "notes_on_the_results": {"notes": ["The relaxed crystal is itself among the listed phases, one from OQMD.", "Weak moments appear on a coarse mesh of k-points, but not on the finest."]}, "run_times": {"relaxation_and_ground_state": ["The learned potential PET-MAD, first guess at the structure, which DFT may not use (13 atoms): 16 s on 4 vCPUs (AMD EPYC).", "r²SCAN single point, 5 runs (13 atoms): from 5 s (6×6×6 k-mesh, light settings) to 12 s (6×6×6 k-mesh, spin-polarised, light settings) on 4 vCPUs (AMD EPYC), summing to 41 s.", "r²SCAN single point, 4 runs (spin-polarised): from 8 s (26 atoms, 108 k-points, light settings) to 12 s (13 atoms, 8×8×8 k-mesh) on 16 vCPUs (AMD EPYC), summing to 39 s.", "r²SCAN relaxation, 2 runs (13 atoms, 6×6×6 k-mesh, spin-polarised, 4 steps): 7 to 9 s each on 16 vCPUs (AMD EPYC).", "r²SCAN single point with band energies (13 atoms, 6×6×6 k-mesh, bands at 57 k-points): 10 s on 4 vCPUs (AMD EPYC).", "Together these used 19 vCPU-minutes."]}}